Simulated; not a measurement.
{"formula": "La4Cd2TlIn", "space_group": "R-3m", "property": "electric field gradients and quadrupole couplings", "method": {"name": "r²SCAN", "program": "dft", "known_error": "In our tests on 74 crystals, none a known magnet or with a U, 83 quadrupole couplings lay typically 10% from the measured ones, but small ones can be far off, and in four salts with nearly degenerate d orbitals Fe's Mössbauer splittings were mostly 1.6 to 3 times too large."}, "notes": ["The gradients are for atoms at rest. Vzz is the tensor's principal value of largest size. A coupling is the size of eQVzz/h, for the isotope's tabulated quadrupole moment Q (Stone, IAEA, INDC(NDS)-0833, 2021). A site's number counts its element's sites in the structure's order.", "Spin–orbit coupling is left out, which can move the gradients at and beside Tl and In. In our tests it moved some heavy elements' by next to nothing, and Bi's in Bi₂Se₃ by over half.", "We haven't compared a gradient at Tl with measurement, so the known error doesn't cover it.", "The gradients are those of the magnetic state, whose order, uneven filling of the orbitals or slight distortion can give a site a gradient or an asymmetry that the structure's symmetry forbids. Where it makes a site's atoms differ, the largest is given. An NQR line leaves out the hyperfine field of that order, which would split it."], "caution": "Some of these results are doubtful; see the notes after them.", "values": {"sites": {"La1": {"Vzz_1e21_V_per_m2": 0.42, "asymmetry": 0.0, "isotope": "139La", "quadrupole_coupling_size_MHz": 2.1, "highest_NQR_line_MHz": 0.45}, "La2": {"Vzz_1e21_V_per_m2": -0.37, "asymmetry": 0.0, "isotope": "139La", "quadrupole_coupling_size_MHz": 1.84, "highest_NQR_line_MHz": 0.395}, "Cd": {"Vzz_1e21_V_per_m2": 0.01}, "Tl": {"Vzz_1e21_V_per_m2": 0.15, "asymmetry": 0.0}, "In": {"Vzz_1e21_V_per_m2": -0.08, "asymmetry": 0.0, "Vzz_axis": "along c (towards a neighbouring La)", "isotope": "115In", "quadrupole_coupling_size_MHz": 1.51, "highest_NQR_line_MHz": 0.251}}}, "structure": {"cell": {"a": 5.591, "c": 27.398}, "sites": [["La", "6c", 0, 0, 0.1249], ["La", "6c", 0, 0, 0.3749], ["Cd", "6c", 0, 0, 0.2492], ["Tl", "3a", 0, 0, 0], ["In", "3b", 0, 0, 0.5]], "relaxed_in": "r²SCAN", "starting_structure": "a calculated one from the Alexandria database"}, "ground_state": {"method": "r²SCAN", "program": "dft", "energy_above_hull_meV_per_atom": 0, "magnetic_order": "ferromagnetic"}, "notes_on_the_results": {"notes": ["At In, a coarser mesh of k-points changes the gradient by 23%.", "By Löwdin's projections, In's p orbital along the axis of Vzz holds 0.87 electrons, and the two across it 0.87 each on average. These counts move charge from anions to cations, so they compare only between sites with like neighbours, and to about 0.03 electron. In our tests an imbalance of under 0.2 electron followed the gradient poorly.", "At La1, La2, Cd and Tl, a coarser mesh of k-points may change the gradient by up to a quarter, or by 0.04 × 10²¹ V/m² where it is small.", "At Cd the asymmetry comes out as 0.00. Only Vzz is given as a value, and it shows only that the gradient is near zero, since in a metal so small a one may be mostly the k-mesh's noise.", "The remaining notes are on the crystal's structure and ground state.", "DFT often gives a metal weak moments that the real one lacks, so this one's may not be real."]}, "run_times": {"this_property": ["r²SCAN single point with electric field gradients, 2 runs (8 atoms, spin-polarised): 45 s (864 k-points) and 1.9 min (1,728 k-points) on 16 vCPUs (Intel Xeon).", "r²SCAN single point (8 atoms, 392 k-points, spin-polarised): 45 s on 16 vCPUs (Intel Xeon).", "Together these used 54 vCPU-minutes."]}}